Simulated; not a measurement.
{"formula": "Cu3PSe3S", "space_group": "Cm", "property": "Pockels effect", "method": {"name": "r²SCAN perturbation theory for χ⁽²⁾, the Raman tensors, the Born charges and the vibrations at Γ, in a clamped cell at 0 K and at low optical frequency", "program": "The DFT code, with our own scripts for combining those by Veithen, Gonze and Ghosez's formula", "known_error": "The error of these figures isn't known, since our tests against measurement counted no such run."}, "notes": ["Copper's filled 3d levels lie too high in r²SCAN, which often makes the gap far too narrow, so the electrons' response may be several times too large.", "A direction in square brackets is a lattice vector's.", "The remaining notes are on the crystal's structure and ground state.", "r²SCAN puts Cu's and Ag's filled d levels too high, so such a compound's gap is typically 0.6 to 1.1 eV too narrow, and can close."], "caution": "Some of these results are doubtful; see the notes after them.", "values": {"largest_r_pm_per_V": null, "largest_n3r_pm_per_V": null, "largest_n3r_over_the_permittivity_along_the_field_pm_per_V": null}, "structure": {"cell": {"a": 7.631, "b": 7.695, "c": 6.525, "beta": 125.21}, "sites": [["Cu", "2a", 0, 0, 0], ["Cu", "4b", 0.0215, 0.2646, 0.5257], ["P", "2a", 0.5215, 0, 0.0083], ["Se", "2a", 0.1551, 0, 0.7593], ["Se", "4b", 0.1388, 0.2603, 0.2568], ["S", "2a", 0.6315, 0, 0.7748]], "relaxed_in": "r²SCAN", "starting_structure": "a calculated one from the Open Quantum Materials Database"}, "ground_state": {"method": "r²SCAN", "program": "dft", "energy_above_hull_meV_per_atom": 11, "magnetic_order": "none"}, "notes_on_the_results": {"notes": ["This run failed a check, so its figures are only in these notes, as calculated, and aren't given as values. In r²SCAN the least direct gap is only 0.52 eV, which is too small for us to rely on a response of third order.", "The electrons' response keeps r²SCAN's own gap, which is about 0.5 eV on its k-mesh, though a mesh can miss the band edges. The cell is clamped, as above its acoustic resonances, so the part that a piezoelectric strain adds is left out.", "r in pm/V, with its electrons' and its ions' parts in brackets, and x along a, y along b and z normal to both: r₅₁ = +5.60 (+5.66, −0.06), r₁₃ = +5.55 (+5.92, −0.37), r₂₃ = −4.92 (−5.03, +0.11), r₄₂ = −4.44 (−4.86, +0.42), r₁₁ = −2.98 (−2.63, −0.35), r₅₃ = +1.34 (+1.21, +0.13), and the other independent entries are smaller.", "The largest coefficient for any polarisation of the light and direction of the field is 7.47 pm/V, for light polarised at θ = 62° from z and φ = 180° from x, and a field along [1 0 −1]. The clamped permittivity along that field is 14.0.", "Of that coefficient, taken as positive, the electrons give +7.49 pm/V and the ions −0.02. The ions' largest parts come from the vibrations at 407 cm⁻¹ (−1.11 pm/V, with its kinetic energy 61% on P and 37% on S), 166 cm⁻¹ (+0.74 pm/V, with 55% on Cu and 41% on Se) and 147 cm⁻¹ (+0.48 pm/V, with 65% on Cu and 32% on Se).", "The electrons' refractive index n at low frequency is 3.473 for light polarised at θ = 68° from z and φ = 180° from x; 3.551 along b; 3.638 at θ = 22° from z and φ = 0° from x (x lies along a, and z is normal to a and b). A field E changes the refractive index n by −n³rE/2.", "The product n³r reaches 313 pm/V, for about the same light and field as r.", "The ratio of n³r to the clamped permittivity along the field reaches 22.4 pm/V, for about the same light and field as r.", "The remaining notes are on the crystal's structure and ground state.", "The crystal lies 11 meV per atom above another structure of this formula, one from our own calculations in space group Pmn2_1."]}, "run_times": {"this_property": ["r²SCAN DFPT Raman tensors and χ⁽²⁾ with their ground state (8 atoms, 100 k-points, 800-point k-mesh for the density and further k-points of its own for the field's response): 26 min on 16 vCPUs (AMD EPYC).", "r²SCAN DFPT Γ-point phonons, permittivity and Born charges with their ground state (8 atoms, 245 k-points, 245-point k-mesh for the density and further k-points of its own for the field's response): 1.9 min on 16 vCPUs (AMD EPYC).", "Together these used 7.5 vCPU-hours."]}}